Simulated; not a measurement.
{"formula": "Sr2MgCu4Ga3", "space_group": "P-4m2", "property": "optical response and colour of a metal", "method": {"name": "r²SCAN", "program": "dft", "known_error": "In our tests on 21 metals, its reflectance near 633 nm missed the measured one by 4 percentage points in the median, but by 19 to 28 in copper, TiN and AuAl₂, and in an earlier test by 38 in VN."}, "notes": ["The spectrum is that of independent particles, without local fields or spin–orbit coupling. The free electrons' damping isn't calculated, but taken as 0.1 eV. The transitions between bands are smeared by 0.1 eV, and their lifetimes, which would smooth peaks and dips, are left out.", "A reflectance is a flat surface's at normal incidence, and the colour is that of its mirror reflection in daylight. They and ε are means over polarisations. The film is free-standing and has that mean ε, and the sunlight is AM1.5G. The sphere is far smaller than the wavelength, and a value for a range is a mean over photon energy.", "r²SCAN puts the filled d bands of Cu too high, so any transitions from them begin too low, in a true metal by some tenths of an eV.", "The lowest plasmon is taken as the first energy at which ε₁ rises through zero with an ε₂ under 2, or under 5 if that zero is sharp. The strongest peak of energy loss can lie far higher. Over 8 eV ε₁ often grazes zero, so the plasmon can be many eV wide, and another zero could have counted. Its energy hasn't been tested against measurement."], "values": {"unscreened_plasma_energy_of_free_electrons_eV": 4.88, "least_unscreened_plasma_energy_over_polarisations_eV": 3.94, "polarisation_of_plasmon_and_onset": "across c", "lowest_plasmon_eV": 12.07, "interband_onset_eV": null, "reflectance_percent": {"450 nm": 59, "550 nm": 72, "633 nm": 70, "650 nm": 70}, "permittivity_at_633_nm": {"ε1": -12, "ε2": 12}, "interband_ε2": {"0.5 eV": 94, "0.75 eV": 37, "1 eV": 31, "1.25 eV": 25, "1.5 eV": 22, "2 eV": 12, "3 eV": 5.9, "5 eV": 4.4}, "plasmonic_quality_−ε1/ε2_at_633_nm": 0.97, "colour_CIELAB": {"L*": 87, "a*": -4, "b*": 10, "C*": 11}, "sunlight_absorbed_by_an_opaque_piece_percent": 29, "daylight_through_a_10_nm_film_percent": 36, "width_of_hyperbolic_range_eV": 0.0, "absorption_of_a_small_sphere_in_water_um2_per_um3": {"400 to 700 nm": 31, "700 to 1350 nm": 4.3}, "mean_interband_ε2_from_800_to_2500_nm": 35}, "structure": {"cell": {"a": 4.331, "c": 10.367}, "sites": [["Sr", "2g", 0, 0.5, 0.2625], ["Mg", "1a", 0, 0, 0], ["Cu", "1c", 0.5, 0.5, 0.5], ["Cu", "1d", 0, 0, 0.5], ["Cu", "2g", 0, 0.5, 0.8581], ["Ga", "1b", 0.5, 0.5, 0], ["Ga", "2g", 0, 0.5, 0.6146]], "relaxed_in": "r²SCAN", "starting_structure": "a calculated one from the Alexandria database"}, "ground_state": {"method": "r²SCAN", "program": "dft", "energy_above_hull_meV_per_atom": 78, "magnetic_order": "none"}, "notes_on_the_results": {"notes": ["The free electrons' plasma energy is 4.88 eV (5.3 across c and 3.9 along c). The plasmon is given for light polarised across c, where the crystal conducts best. With the transitions between bands, the lowest plasmon lies at 12.07 eV, where that polarisation's ε₁ rises through zero and ε₂, with the free electrons' part, is 0.64.", "Up to 8 eV, the mean ε₂ of the transitions between bands has a local peak of 7.3 at 4.2 eV. For light polarised across c, the ε₂ of the transitions between bands is already over 1 at 0.3 eV, the lowest energy that is looked at, so no onset is given. A clear window, in which it stays under 1 just above the plasmon, is looked for only where the plasmon lies under 5 eV.", "At 633 nm, by axis, ε is −8.8 + 14i across c and −18 + 9.3i along c. Depending on the polarisation, it reflects 63% across c and 82% along c, a contrast of 19 points.", "Between 0.5 and 5 eV, a small sphere of it in water absorbs with its most prominent peak at 2.88 eV, where its cross-section for each volume is 64 μm² per μm³ and ε is −3.3 + 3.0i for the polarisation that absorbs most. By 5 eV that cross-section has risen further, to 115. The sphere's plasmon needs ε₁ near −3.5 and a small ε₂.", "From 3.56 eV to 4.18 eV, ε₁ is negative for one polarisation and positive for another. But to count as hyperbolic it has to be larger in size than ε₂ in both, and no such range is 0.05 eV wide. Within that stretch it comes nearest at 3.88 eV, where ε is −1.9 + 6.3i across c and 1.2 + 6.8i along c."]}, "run_times": {"this_property": ["r²SCAN single point with independent-particle optics (10 atoms, 294 k-points, 147-point k-mesh for the optics, 143 bands, k·p interpolation between the k-points): 2.8 min on 4 vCPUs (Intel Xeon)."]}}